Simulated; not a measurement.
{"formula": "Ca3Au2Zn2P4", "space_group": "P-3m1", "property": "orbital make-up of the electronic states", "method": {"name": "r²SCAN, with Löwdin's projections of the states", "program": "our DFT code", "known_error": "In our tests on 61 crystals, our DFT code and VASP agreed within 0.05 eV on a centre and 1 point on a share nine times in ten, but another choice of orbitals often changes a share by 10 to 60% of itself, and typically moves a centre by 0.1 eV, or by 0.3 for an early metal's d and 0.7 for a metal's p."}, "notes": ["Our DFT code projects the states on free atoms' orbitals, made orthogonal by Löwdin's method, and our own script averages over energy, so counts and shares are approximate.", "A shell's centre is the mean energy of the middle 80% of its filled states, over all its element's atoms, and its marks are the means around their 10% and 90% points. Its count includes its share of the bonds, so a formally empty shell has one too.", "In our tests against measurement (in arXiv:1505.05245 and arXiv:2007.11150), r²SCAN put the d states of Zn and Cd 1.6 to 3.2 eV too high.", "Energies are from the Fermi level, and states are counted down to −12 eV, or −17 for Zn 3d and P 3p. A shell may have gaps between its marks, so its centre is a mean and needn't be a level. Weight in a distant band can pull a mark far out, and the centre too.", "Densities of states are of both spins, and are converged to about 5%, except beside narrow peaks and in dips. Those at the Fermi level are averaged over about 0.1 eV, so beside a steep edge they take in its tail.", "The empty d shell of Ca is projected on for the shares, and not for the counts.", "The d shell of Ca is wide enough to take in part of the neighbours' states, so its weight at the Fermi level can be too high.", "These states are calculated without spin–orbit coupling, which would split Au 5d."], "caution": "Some of these results are doubtful; see the notes after them.", "values": {"filled_shells": {"Au 5d": {"electrons_per_atom": 9.5, "centre_eV": -6.08, "lower_mark_eV": -7.4, "upper_mark_eV": -4.0}, "Zn 3d": {"electrons_per_atom": 10.0, "centre_eV": -8.38, "lower_mark_eV": -8.6, "upper_mark_eV": -8.0}, "P 3p": {"electrons_per_atom": 4.6, "centre_eV": -3.94, "lower_mark_eV": -7.3, "upper_mark_eV": -1.9}}, "states_at_the_fermi_level_per_eV_per_atom": 0.065, "mean_states_per_eV_per_atom_in_ranges_from_the_fermi_level": {"−1.5 to 0 eV": 0.06, "−0.3 to 0 eV": 0.025, "0 to 0.3 eV": 0.22, "0 to 1.5 eV": 0.34}, "shares_at_the_fermi_level_percent": {"Ca 3d": 36, "P 3p": 14, "Au 5d": 3, "Zn 3d": 1, "the rest": 47}, "states_at_the_fermi_level_per_eV_per_atom_of_its_element": {"Ca 3d": 0.086, "Au 5d": 0.009, "Zn 3d": 0.002, "P 3p": 0.025}}, "structure": {"cell": {"a": 4.181, "c": 14.682}, "sites": [["Ca", "1a", 0, 0, 0], ["Ca", "2c", 0, 0, 0.2737], ["Au", "2d", "1/3", "2/3", 0.137], ["Zn", "2d", "1/3", "2/3", 0.5616], ["P", "2d", "1/3", "2/3", 0.393], ["P", "2d", "1/3", "2/3", 0.8627]], "relaxed_in": "r²SCAN", "starting_structure": "a calculated one, made by putting other elements into a structure from the Materials Project or the Crystallography Open Database and relaxing it with the learned potential PET-OMat"}, "ground_state": {"method": "r²SCAN", "program": "our DFT code", "energy_above_hull_meV_per_atom": 21, "magnetic_order": "none"}, "notes_on_the_results": {"notes": ["Within 1.5 eV of the Fermi level the density of states, per eV and atom and averaged over about 0.1 eV, is highest (0.51) at +0.70 eV. It stays above half of that from +0.18 to +1.23 eV. Within 1.5 eV of the Fermi level it is lowest (0.023) at −0.20 eV.", "The rest of the states lies in shells that aren't named, such as most elements' outer s, or in no orbital, as between the atoms. At the Fermi level it is so large that the named shells are a poor description. Most metals' empty p shells aren't projected on, so their neighbours' counts and shares take in part of that weight.", "The remaining notes are on the crystal's structure and ground state.", "The ground state's bands, in r²SCAN, touch or overlap only slightly, and that functional can close a real gap."]}, "run_times": {"this_property": ["Our DFT code, r²SCAN single point with density of states, 2 runs (11 atoms, 300 k-points, 1,620-point k-mesh for the density of states): 17 to 18 s each on 16 vCPUs (AMD EPYC).", "Of these, the runs added for the analysis of the shells (methods run: r²SCAN) used 4.8 vCPU-minutes.", "Of these, the runs added for the analysis of the Fermi level (methods run: r²SCAN) used 4.5 vCPU-minutes.", "A calculation may also rest on runs that weren't added for it."]}}